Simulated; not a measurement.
{"formula": "Cs2UO2Cl4", "space_group": "C2/m", "property": "band gap", "method": {"name": "HSE06, without phonons or spin–orbit coupling, but for the values that name the coupling", "program": "dft"}, "notes": ["The change that spin–orbit coupling makes to the gap is from HSE06 made self-consistent with it.", "Coordinates of k are in the reciprocal axes of the conventional cell."], "values": {"band_gap_eV": 4.17, "gap_type": "indirect, but nearly direct", "valence_top_at": "zone-boundary point k = (1, 0, 0)", "conduction_bottom_at": "zone-boundary point k = (0.5, 0.5, 0)", "least_direct_gap_eV": 4.19, "least_direct_gap_at": "zone-boundary point k = (1, 0, 0)", "band_gap_with_spin_orbit_eV": 3.85, "least_direct_gap_with_spin_orbit_eV": 3.86}, "structure": {"cell": {"a": 11.818, "b": 7.581, "c": 5.805, "beta": 101.41}, "sites": [["Cs", "4i", 0.3331, 0, 0.6756], ["U", "2a", 0, 0, 0], ["O", "4i", 0.1206, 0, 0.2394], ["Cl", "8j", 0.1009, 0.2543, 0.7945]], "relaxed_in": "r²SCAN+rVV10", "starting_structure": "a measured one from the Crystallography Open Database"}, "ground_state": {"method": "r²SCAN+rVV10", "program": "dft", "energy_above_hull_meV_per_atom": 0, "band_gap_eV": 2.57, "band_gap_with_spin_orbit_eV": 2.31, "magnetic_order": "none"}, "notes_on_the_results": {"notes": ["A uranyl group also absorbs light from about 2.5 eV (Skrodzki et al., 2018, Sci. Rep. 8, 11629), by an excitation within the group, which a band gap leaves out."]}, "run_times": {"this_property": ["HSE06 single point with band energies, 2 runs (9 atoms): 39 s (18 k-points, bands at 3 k-points) and 80 s (36 k-points, bands at 5 k-points) on 16 vCPUs (AMD EPYC).", "HSE06+SOC single point with band energies (9 atoms, 18 k-points, bands at 3 k-points): 4.0 min on 16 vCPUs (AMD EPYC).", "Together these used 96 vCPU-minutes."]}}